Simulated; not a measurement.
{"material": "amorphous In₁₀Te₉₀", "family": "selector and phase-change alloys", "design": {"base": "Te", "second": "In", "second_percent": 10, "third": null, "third_percent": 0, "fourth": null, "fourth_percent": 0}, "nominal_atomic_percent": {"In": 10.0, "Te": 90.0}, "method": "One cell of this glass. A learned potential (a NEP) made a melt of about 100 atoms at 1400 K. The DFT code then cooled it on r²SCAN+rVV10's own forces, from 1200 to 300 K at 14 K/ps under 0.3 GPa, at Γ, with large-core PAW datasets, a cutoff of 300 eV, a smearing of 0.15 eV, steps of 12 fs and a loose convergence of the electrons. It then relaxed the atoms and the volume at 0 K, with its usual datasets. One cell's values scatter about the glass's. The load was chosen to bring six trial glasses near their measured densities when a learned potential cooled them. So fast a quench leaves more disorder than a real glass has, and the composition may really crystallise or unmix. The DFT code calculated the cells in r²SCAN+rVV10 at Γ, without spin. A cell counts as relaxed if no force is over 0.15 eV/Å. A learned potential proposes how the ions follow a strain or a field, and directions in which it slides are pinned. That can leave one cell's modulus a fifth too high. The moduli are Voigt's averages, an upper bound. Neighbours are counted within 0.4 Å of the sum of their covalent radii but not across four-membered rings, and their means are over the atoms. The mean bond length averages each kind of bond's median. The formation energy is from the elements' crystals, in the same build and at the same cutoff but on their own k-meshes, with no correction. The electrons' responses are plain r²SCAN's. ε∞ and the Born charges are by perturbation theory, on a shifted 2×2×2 mesh. The spectrum is the DFT code's, of independent electrons on a 2×2×2 mesh, with the empty bands raised by HSE06's shift. Tauc's line is fitted where α is 100,000 to 400,000 per cm. The index is at 1550 nm, from that spectrum alone. The index leaves out the defects' absorption, below the Tauc gap or under 0.25 eV in r²SCAN. From that cut up to the foot of the range of Tauc's fit, or to 0.2 eV above the cut if that is higher, ε₂ is capped by a curve of Tauc's form, (1 − cut/E)², which is scaled to meet the spectrum there, so that ε₂ falls to zero with no step. That shape is a choice. The cut, and the share of ε₂ that the cap keeps, are the whole glass's. A nearly gapless cell's index can be a fifth from the others'. The gap between a cell's HSE06 levels is left out where its gap at Γ in r²SCAN+rVV10 is under 0.25 eV, as such a cell may have a lower state with spin.", "check_against_measurements": "None of these values has been checked against measurements.", "atoms_in_the_cell": {"In": 10, "Te": 90}, "density_g_per_cm3": 5.702, "youngs_modulus_gpa": null, "mean_coordination": 2.58, "mean_bond_length_angstrom": 2.847, "formation_energy_ev_per_atom": 0.008, "refractive_index": 4.493, "tauc_gap_ev": 0.765, "bulk_modulus_gpa": null, "shear_modulus_gpa": null, "hse06_gap_between_levels_at_gamma_ev": null, "failures": ["It gave no response to a field. Its gap in r²SCAN is under 0.25 eV, at Γ or on a 2×2×2 mesh, which is too narrow for a response to a field."], "structure_relaxed_by_dft": {"cubic_cell_side_angstrom": 15.437, "positions_angstrom": {"In": [[8.629, 7.925, 7.348], [13.503, 14.189, 9.907], [13.73, 3.014, 11.422], [6.865, 12.189, 3.74], [4.385, 12.88, 9.409], [0.404, 2.93, 14.973], [3.201, 12.4, 0.947], [6.346, 10.252, 12.815], [10.919, 14.981, 6.964], [10.057, 11.218, 0.506]], "Te": [[11.946, 0.916, 10.814], [7.365, 12.172, 0.793], [7.209, 3.651, 11.165], [8.358, 12.011, 12.082], [13.577, 4.768, 9.222], [5.888, 0.084, 6.937], [3.408, 5.004, 12.726], [9.194, 2.549, 1.456], [12.325, 11.226, 7.582], [11.366, 8.204, 8.017], [3.4, 8.838, 10.263], [3.898, 12.877, 3.725], [9.908, 6.908, 0.275], [7.787, 15.251, 1.153], [6.283, 9.527, 0.101], [9.559, 11.738, 4.79], [4.759, 7.106, 2.822], [12.519, 6.848, 12.11], [13.523, 13.85, 7.09], [11.947, 13.273, 0.672], [1.602, 3.282, 3.483], [8.212, 5.206, 7.842], [12.516, 11.566, 10.5], [4.721, 6.028, 6.154], [5.949, 12.827, 7.066], [10.857, 3.069, 5.275], [10.074, 10.151, 13.319], [0.4, 7.15, 13.7], [12.648, 11.451, 3.456], [4.573, 9.445, 7.798], [13.543, 1.343, 15.223], [10.849, 2.163, 7.924], [6.773, 5.482, 1.689], [4.652, 2.525, 12.295], [6.003, 14.63, 11.058], [8.92, 14.889, 13.396], [13.841, 10.921, 13.252], [2.474, 3.61, 8.589], [0.532, 6.317, 5.449], [6.604, 7.806, 11.292], [4.086, 1.615, 9.645], [13.264, 4.676, 5.477], [11.565, 14.054, 13.477], [12.21, 8.141, 14.718], [0.694, 0.938, 5.035], [0.927, 2.685, 12.231], [5.618, 6.407, 13.7], [8.098, 4.458, 4.077], [0.482, 7.092, 2.552], [9.415, 13.469, 8.791], [4.897, 3.269, 1.118], [8.667, 8.654, 4.641], [4.704, 13.731, 14.426], [4.377, 5.586, 8.876], [9.965, 2.048, 14.149], [10.271, 14.479, 4.291], [14.804, 2.542, 6.875], [0.51, 9.661, 11.921], [2.887, 5.268, 1.599], [7.865, 0.267, 9.277], [2.801, 9.673, 3.851], [0.552, 13.456, 0.915], [13.843, 15.32, 3.734], [11.357, 9.285, 2.129], [0.464, 13.524, 13.301], [0.286, 9.235, 0.215], [1.837, 10.081, 6.396], [9.7, 4.956, 10.159], [0.438, 6.294, 9.493], [5.974, 9.515, 4.571], [12.511, 4.458, 13.561], [10.858, 4.931, 1.962], [2.595, 15.373, 13.715], [14.662, 5.426, 0.396], [7.25, 9.773, 8.904], [1.709, 12.977, 8.54], [2.307, 1.662, 1.242], [7.848, 3.913, 13.814], [7.339, 15.327, 3.901], [3.879, 11.211, 11.758], [11.923, 7.496, 5.419], [9.532, 7.385, 11.65], [14.729, 8.835, 9.533], [5.705, 3.618, 5.212], [13.047, 2.086, 2.392], [14.703, 8.703, 5.93], [4.457, 0.178, 3.859], [15.384, 11.316, 2.7], [0.776, 14.713, 10.497], [3.202, 9.663, 0.169]]}}, "notes_on_the_results": {"why_null": "Values of hse06_gap_between_levels_at_gamma_ev that aren't known to be sound are left out. Values of youngs_modulus_gpa, bulk_modulus_gpa and shear_modulus_gpa that aren't known to be sound are left out."}, "run_times": ["melt and quench on a learned NEP in LAMMPS, and an anneal on PET-MAD-S 1.6, of which only 4 hot melts are used here, 6 runs (100 atoms): 1,067 to 1,591 s each on 4 vCPUs (AMD EPYC).", "r²SCAN+rVV10 dynamics in the DFT code, for one of a quench's four stages, 16 runs (100 atoms): 153 to 258 s each on one H100.", "r²SCAN+rVV10 relaxation, 4 runs (100 atoms): 152 to 910 s each on 8 vCPUs (AMD EPYC, Intel Xeon).", "r²SCAN optical spectrum and HSE06 levels in the DFT code, 4 runs (100 atoms): 144 to 449 s each on 16 vCPUs (AMD EPYC, Intel Xeon).", "r²SCAN+rVV10 elastic constants in the DFT code, with the ions' moves proposed by the learned potential PET-MAD-S 1.6, 4 runs (100 atoms): 233 to 324 s each on 16 vCPUs (AMD EPYC, Intel Xeon).", "r²SCAN response to a field in the DFT code (100 atoms): 43 s on one H100.", "r²SCAN+rVV10 force constants in the DFT code, along moves proposed by the learned potential PET-MAD-S 1.6 (100 atoms): 232 s on 16 vCPUs (AMD EPYC)."]}